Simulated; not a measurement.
{"material": "amorphous Si₄₈Al₄₀Ca₁₂ oxynitride with 11% N", "family": "silicate glasses and oxynitrides", "design": {"base": "Si", "second": "Al", "second_percent": 40, "third": "Ca", "third_percent": 12, "fourth": null, "fourth_percent": 0, "nitrogen": 11}, "nominal_atomic_percent": {"Al": 15.43, "Ca": 4.63, "N": 6.76, "O": 54.67, "Si": 18.52}, "method": "One cell of this glass, which learned potentials quenched from the melt and DFT then relaxed. One cell's values scatter about the glass's. Springs kept the hot anions from pairing. So fast a quench leaves more disorder than a real glass has, and the composition may really crystallise or unmix. VASP then calculated the cells in r²SCAN+rVV10 at one k-point, without spin. A cell counts as relaxed if no force is over 0.15 eV/Å. A learned potential proposes how the ions follow a strain or a field, and directions in which it slides are pinned. That can leave one cell's modulus a fifth too high. The moduli are Voigt's averages, an upper bound. Neighbours are counted within 1.32 times the cation's usual distance to its three nearest anions, and their means are over the cations. The mean bond length averages each kind of bond's median. The formation energy is from the elements' crystals and molecules, whose runs had their own cutoff and k-meshes, with no correction. The electrons' responses are plain r²SCAN's. The spectrum is of independent electrons on a finer mesh, with the empty bands raised by HSE06's shift. Tauc's line is fitted where α is 30,000 to 200,000 per cm, and no gap is given where it ends well below the cells' lowest transitions. The index is at 633 nm, from ε∞ in a finite field, with that spectrum's dispersion.", "check_against_measurements": {"summary": "Against measurements on dense films and bulk glasses of oxides and oxynitrides, this method's mean error, and its root-mean-square error in a change, were: density 1% low and 5% (45 cases); Young's modulus 18% low and 21% (29 cases); index 1% high and 3% (34 cases); dielectric constant κ 3% low and 37% (76 cases); Tauc gap 13% low and 23% (31 cases, and 1 with no value). Over amorphous materials of all sorts, they were 1% high and 2% for 50 bond lengths, and 1% high and 13% for 53 coordination numbers. No formation energy or thermal conductivity was compared.", "properties": {"density": {"bar": "met", "least_change_taken_as_resolved": "12%"}, "Young's modulus": {"bar": "missed, with an error in a change of 21% (23% among films), against a bar of 11% and 64% for predicting no change", "least_change_taken_as_resolved": "26%"}, "refractive index": {"bar": "missed, with an error in a change of 4.1% among films, against a bar of 3.5% and 19% for predicting no change", "least_change_taken_as_resolved": "7%"}, "dielectric constant κ": {"bar": "missed, with an error in a change of 37% (45% among films), against a bar of 15% and 90% for predicting no change", "least_change_taken_as_resolved": "57%"}, "Tauc gap": {"bar": "missed, with an error in a change of 23%, against a bar of 9% and 39% for predicting no change", "least_change_taken_as_resolved": "26%"}, "mean bond length": {"bar": "missed, with an error in a change of 2.7% among films, against a bar of 2% and 22% for predicting no change", "least_change_taken_as_resolved": "4%"}, "mean coordination number": {"bar": "missed, with an error in a change of 13% (15% among films), against a bar of 10% and 69% for predicting no change", "least_change_taken_as_resolved": "17%"}}}, "atoms_in_the_cell": {"Al": 15, "Ca": 5, "N": 7, "O": 53, "Si": 18}, "density_g_per_cm3": 2.722, "youngs_modulus_gpa": 92.959, "mean_coordination": 4.368, "mean_bond_length_angstrom": 1.856, "formation_energy_ev_per_atom": -2.832, "static_dielectric_constant": 6.974, "refractive_index": 1.635, "tauc_gap_ev": 5.637, "bulk_modulus_gpa": 70.613, "shear_modulus_gpa": 36.295, "electronic_dielectric_constant": 2.631, "hse06_gap_between_levels_at_gamma_ev": 4.328, "failures": [], "structure_from_the_learned_potential": {"cubic_cell_side_angstrom": 10.794, "positions_angstrom": {"Al": [[7.287, 1.563, 4.438], [6.233, 8.717, 0.841], [1.26, 2.295, 10.032], [1.684, 8.4, 8.806], [3.731, 4.833, 6.483], [4.85, 8.312, 5.997], [3.662, 6.155, 3.69], [0.108, 0.179, 0.913], [10.695, 7.017, 6.849], [2.025, 1.343, 1.957], [2.713, 3.209, 4.213], [2.839, 1.887, 7.1], [0.076, 1.342, 5.888], [7.688, 7.194, 5.899], [7.473, 5.831, 8.804]], "Ca": [[7.54, 1.798, 1.068], [10.553, 3.672, 7.785], [2.97, 8.546, 1.004], [1.575, 10.011, 4.688], [1.613, 4.975, 1.314]], "N": [[8.808, 9.961, 8.614], [7.311, 10.137, 0.154], [9.431, 10.488, 1.914], [10.277, 7.341, 8.702], [6.843, 0.827, 6.15], [2.521, 2.465, 0.582], [0.233, 1.679, 2.055]], "O": [[5.914, 9.706, 8.61], [1.754, 0.933, 6.102], [7.636, 7.555, 8.932], [10.345, 0.421, 4.497], [0.704, 9.781, 8.269], [4.072, 4.346, 3.463], [4.488, 1.414, 7.425], [6.488, 3.216, 7.396], [8.88, 4.815, 9.106], [7.67, 8.093, 1.633], [2.823, 1.698, 3.445], [7.315, 10.587, 3.92], [9.092, 7.903, 6.654], [5.125, 9.195, 2.085], [3.292, 8.991, 9.115], [6.903, 1.187, 8.887], [3.123, 8.713, 6.031], [10.777, 0.834, 9.998], [4.931, 7.578, 7.594], [1.343, 4.327, 3.887], [1.791, 2.462, 8.391], [5.167, 7.992, 10.455], [6.014, 5.356, 9.502], [4.782, 3.009, 9.701], [2.931, 6.093, 5.422], [3.736, 4.8, 0.073], [4.97, 9.901, 4.836], [7.749, 6.423, 4.396], [2.905, 9.184, 3.256], [5.183, 2.943, 1.476], [10.562, 3.012, 5.545], [0.755, 7.841, 5.437], [8.616, 3.617, 0.668], [10.22, 5.896, 0.361], [9.576, 4.738, 3.646], [6.683, 8.654, 5.906], [4.76, 7.513, 4.237], [7.683, 3.864, 5.168], [7.392, 5.73, 6.991], [8.538, 1.973, 3.271], [9.844, 8.601, 0.236], [3.7, 4.961, 8.169], [5.298, 4.959, 5.754], [2.997, 3.332, 5.957], [5.814, 2.333, 3.896], [2.787, 6.545, 2.298], [1.727, 7.059, 7.557], [6.771, 4.565, 2.846], [10.645, 5.396, 6.096], [1.384, 7.587, 10.424], [1.789, 10.528, 1.114], [0.188, 3.711, 10.121], [10.133, 1.244, 7.486]], "Si": [[8.585, 9.307, 1.089], [9.57, 4.444, 10.554], [6.086, 1.598, 7.484], [10.321, 0.044, 8.564], [9.832, 0.98, 3.014], [4.61, 4.65, 9.432], [7.978, 4.924, 3.898], [2.189, 7.437, 6.045], [8.924, 8.287, 8.318], [4.003, 3.145, 0.333], [7.232, 10.421, 9.276], [6.575, 10.206, 5.266], [4.832, 8.507, 8.939], [6.664, 4.385, 6.329], [4.444, 9.021, 3.505], [10.748, 4.407, 4.746], [5.475, 3.566, 2.97], [10.576, 7.301, 10.37]]}}, "structure_relaxed_by_dft": {"cubic_cell_side_angstrom": 10.785, "positions_angstrom": {"Al": [[7.278, 1.585, 4.443], [6.229, 8.692, 0.834], [1.259, 2.284, 10.014], [1.679, 8.399, 8.809], [3.727, 4.837, 6.474], [4.847, 8.306, 5.99], [3.659, 6.154, 3.688], [0.104, 0.175, 0.928], [10.687, 7.007, 6.846], [2.04, 1.323, 1.959], [2.716, 3.199, 4.204], [2.836, 1.884, 7.085], [0.065, 1.338, 5.889], [7.686, 7.194, 5.894], [7.466, 5.822, 8.795]], "Ca": [[7.544, 1.773, 1.082], [10.535, 3.66, 7.777], [2.962, 8.543, 1.002], [1.56, 10.003, 4.674], [1.632, 5.0, 1.303]], "N": [[8.801, 9.956, 8.612], [7.305, 10.114, 0.152], [9.401, 10.49, 1.913], [10.271, 7.339, 8.7], [6.839, 0.834, 6.145], [2.516, 2.445, 0.572], [0.256, 1.646, 2.102]], "O": [[5.907, 9.7, 8.596], [1.746, 0.932, 6.085], [7.63, 7.545, 8.932], [10.302, 0.395, 4.524], [0.706, 9.781, 8.274], [4.062, 4.351, 3.454], [4.482, 1.414, 7.422], [6.479, 3.22, 7.39], [8.871, 4.804, 9.101], [7.666, 8.07, 1.627], [2.859, 1.694, 3.43], [7.302, 10.598, 3.9], [9.088, 7.9, 6.654], [5.127, 9.182, 2.077], [3.289, 8.985, 9.099], [6.898, 1.19, 8.885], [3.124, 8.723, 6.023], [10.753, 0.843, 10.005], [4.93, 7.564, 7.58], [1.353, 4.321, 3.882], [1.788, 2.456, 8.376], [5.162, 7.974, 10.44], [6.008, 5.349, 9.493], [4.774, 3.005, 9.684], [2.93, 6.1, 5.416], [3.727, 4.794, 0.073], [4.969, 9.901, 4.828], [7.752, 6.415, 4.395], [2.903, 9.203, 3.243], [5.171, 2.94, 1.471], [10.555, 3.005, 5.533], [0.754, 7.841, 5.433], [8.613, 3.592, 0.678], [10.206, 5.883, 0.365], [9.574, 4.728, 3.63], [6.681, 8.654, 5.9], [4.752, 7.514, 4.233], [7.676, 3.854, 5.155], [7.391, 5.729, 6.982], [8.537, 1.983, 3.282], [9.848, 8.595, 0.249], [3.685, 4.969, 8.162], [5.293, 4.963, 5.742], [2.999, 3.332, 5.947], [5.803, 2.342, 3.896], [2.795, 6.557, 2.29], [1.724, 7.065, 7.558], [6.762, 4.565, 2.833], [10.638, 5.39, 6.084], [1.387, 7.565, 10.42], [1.788, 10.511, 1.091], [0.188, 3.7, 10.113], [10.122, 1.253, 7.488]], "Si": [[8.58, 9.294, 1.094], [9.56, 4.429, 10.55], [6.082, 1.6, 7.48], [10.307, 0.051, 8.569], [9.818, 0.97, 3.034], [4.601, 4.648, 9.422], [7.976, 4.918, 3.881], [2.19, 7.444, 6.047], [8.917, 8.281, 8.318], [3.992, 3.13, 0.327], [7.224, 10.412, 9.269], [6.577, 10.209, 5.255], [4.829, 8.496, 8.925], [6.659, 4.386, 6.319], [4.441, 9.025, 3.499], [10.743, 4.403, 4.736], [5.463, 3.568, 2.96], [10.565, 7.291, 10.365]]}}, "run_times": ["melt and quench on the learned potential PET-MAD-S 1.6 (with VASP's single points, to correct its pressure), 6 runs (98 to 104 atoms): 5,871 to 11,592 s each on 4 vCPUs (AMD EPYC).", "r²SCAN+rVV10 relaxation in VASP, 6 runs (98 to 104 atoms): 281 to 499 s each on 16 vCPUs (AMD EPYC, Intel Xeon).", "r²SCAN response to a field in VASP, 4 runs (98 to 101 atoms): 882 to 1,683 s each on 16 vCPUs (AMD EPYC, Intel Xeon).", "r²SCAN+rVV10 force constants in VASP, 4 runs (98 to 101 atoms): 496 to 808 s each on 16 vCPUs (AMD EPYC, Intel Xeon).", "r²SCAN+rVV10 elastic constants in VASP, 6 runs (98 to 104 atoms): 701 to 1,183 s each on 16 vCPUs (AMD EPYC, Intel Xeon).", "HSE06 levels in VASP, 4 runs (98 to 101 atoms): 101 to 158 s each on 16 vCPUs (AMD EPYC, Intel Xeon).", "r²SCAN optical spectrum in VASP, 4 runs (98 to 101 atoms): 529 to 674 s each on 16 vCPUs (AMD EPYC, Intel Xeon)."]}